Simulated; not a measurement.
{"formula": "Cs2CaCl3F", "space_group": "Immm", "property": "relaxed structure and formation energy", "method": {"name": "r²SCAN+rVV10", "program": "dft"}, "notes": ["A learned potential took the relaxation's first steps, and DFT finished it. No distortion of lower symmetry was looked for, except any that an order of spins or orbitals brings, so the crystal may be unstable against one.", "The hull is built from a list of measured and predicted phases of these elements, in the same method. Most of those were relaxed by a learned potential and then loosely by DFT, which in a few left the potential's cell as it was.", "A label such as Cl1 counts that element's sites, in the structure's order.", "The formation energy is relative to bcc Cs, fcc Ca, Cl₂ molecules and F₂ molecules.", "Our list of phases has no other structure of this formula, so none was compared.", "The gap of a halide in r²SCAN+rVV10 is typically 25 to 35% too narrow, by our tests."], "values": {"formation_energy_eV_per_atom": -2.842, "energy_above_hull_meV_per_atom": 42, "cohesive_energy_eV_per_atom": 4.07, "band_gap_eV": 6.02, "gap_is_direct": true, "least_direct_gap_eV": 6.02, "density_g_per_cm3": 3.35, "volume_Å3_per_atom": 30.54, "magnetic_order": "none", "dimensions_of_bonding": 3, "is_polar": false, "nearest_neighbours_Å": {"Ca–F": 2.22, "Ca–Cl": 2.73, "Cs–Cl": 3.44}, "neighbours": {"Cs": "7 Cl (2 at 3.44, 1 at 3.45 and 4 at 3.52 Å) and 2 F at 3.79 Å", "Ca": "2 F at 2.22 Å (180° apart) and 4 Cl (2 at 2.73 and 2 at 2.77 Å) [CaF₂Cl₄ octahedron]", "Cl1": "2 Ca at 2.73 Å (180° apart) and 4 Cs at 3.44 Å", "Cl2": "1 Ca at 2.77 Å and 5 Cs (1 at 3.45 and 4 at 3.52 Å)", "F": "2 Ca at 2.22 Å (180° apart) and 4 Cs at 3.79 Å"}, "lowest_mixture_of_other_formulas": [{"formula": "CsCl", "space_group": "Pm-3m", "share_of_atoms": 0.429, "formation_energy_eV_per_atom": -2.341, "structure_is_from": "the Materials Project"}, {"formula": "CsCaCl3", "space_group": "Pm-3m", "share_of_atoms": 0.357, "formation_energy_eV_per_atom": -2.691, "structure_is_from": "the Materials Project"}, {"formula": "CaF2", "space_group": "Fm-3m", "share_of_atoms": 0.214, "formation_energy_eV_per_atom": -4.289, "structure_is_from": "the Materials Project"}], "energy_above_that_mixture_meV_per_atom": 42}, "structure": {"cell": {"a": 4.43, "b": 5.454, "c": 17.695}, "sites": [["Cs", "4i", 0, 0, 0.3515], ["Ca", "2a", 0, 0, 0], ["Cl", "2d", 0.5, 0, 0.5], ["Cl", "4i", 0, 0, 0.1567], ["F", "2b", 0, 0.5, 0.5]], "relaxed_in": "r²SCAN+rVV10", "before_relaxation": {"source": "a calculated one from the Alexandria database", "space_group": "Immm", "cell": {"a": 4.51, "b": 5.56, "c": 18.076}, "sites": [["Cs", "4i", 0, 0, 0.3517], ["Ca", "2a", 0, 0, 0], ["Cl", "2d", 0.5, 0, 0.5], ["Cl", "4i", 0, 0, 0.1559], ["F", "2b", 0, 0.5, 0.5]]}}, "notes_on_the_results": {"notes": ["Through its 4 Cl and 2 F, Ca shares corners with 4 Ca (Ca–F/Cl–Ca 180°). That count leaves out Cs.", "No moments survive from a start with parallel spins.", "The band gap is direct, at Γ."], "on_the_method": {"known_error": "On compounds with a large volume per atom in our tests, it missed measured formation enthalpies by 0.06 eV per atom and volumes by 1.7% on average. Its competing phases and elements may have used any of our builds. Put on one zero, their energies agreed within 0.13 meV per atom in nine of ten, but about one magnetic run in fifty ended in another state."}}, "run_times": {"relaxation_and_ground_state": ["The learned potential PET-MAD, first guess at the structure, which DFT may not use (7 atoms): 9 s on 4 vCPUs (AMD EPYC).", "r²SCAN+rVV10 single point, 2 runs (7 atoms): 9 s (48 k-points, spin-polarised) and 9 s (240 k-points) on 4 vCPUs (Intel Xeon).", "r²SCAN+rVV10 relaxation (7 atoms, 48 k-points, 5 steps): 9 s on 4 vCPUs (Intel Xeon).", "r²SCAN+rVV10 single point with band energies, 2 runs (7 atoms, 48 k-points): 10 s (bands at 9 k-points) and 20 s (bands at 59 k-points) on 4 vCPUs (Intel Xeon).", "Together these used 4.4 vCPU-minutes."]}}